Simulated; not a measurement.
{"formula": "Ni2Ru4Pt3", "space_group": "C2/m", "property": "orbital make-up of the electronic states", "method": {"name": "r²SCAN, with Löwdin's projections of the states", "program": "our DFT code", "known_error": "In our tests on 61 crystals, our DFT code and VASP agreed within 0.05 eV on a centre and 1 point on a share nine times in ten, but another choice of orbitals often changes a share by 10 to 60% of itself, and typically moves a centre by 0.1 eV, or by 0.3 for an early metal's d and 0.7 for a metal's p."}, "notes": ["Our DFT code projects the states on free atoms' orbitals, made orthogonal by Löwdin's method, and our own script averages over energy, so counts and shares are approximate.", "A shell's centre is the mean energy of the middle 80% of its filled states, over all its element's atoms, and its marks are the means around their 10% and 90% points. Its count includes its share of the bonds, so a formally empty shell has one too.", "Energies are from the Fermi level, and states are counted down to −12 eV. A shell may have gaps between its marks, so its centre is a mean and needn't be a level. Weight in a distant band can pull a mark far out, and the centre too.", "Densities of states are of both spins, and are converged to about 5%, except beside narrow peaks and in dips. Those at the Fermi level are averaged over about 0.1 eV, so beside a steep edge they take in its tail.", "The rest of the states lies in shells that aren't named, such as most elements' outer s, or in no orbital, as between the atoms. Most metals' empty p shells aren't projected on, so their neighbours' counts and shares take in part of that weight.", "These states are calculated without spin–orbit coupling, which would split Pt 5d."], "values": {"filled_shells": {"Ni 3d": {"electrons_per_atom": 8.8, "centre_eV": -1.91, "lower_mark_eV": -4.1, "upper_mark_eV": -0.6}, "Ru 4d": {"electrons_per_atom": 7.2, "centre_eV": -3.23, "lower_mark_eV": -6.0, "upper_mark_eV": -0.7}, "Pt 5d": {"electrons_per_atom": 8.9, "centre_eV": -4.0, "lower_mark_eV": -6.3, "upper_mark_eV": -1.1}}, "states_at_the_fermi_level_per_eV_per_atom": 0.86, "mean_states_per_eV_per_atom_in_ranges_from_the_fermi_level": {"−1.5 to 0 eV": 1.31, "−0.3 to 0 eV": 1.06, "0 to 0.3 eV": 0.9, "0 to 1.5 eV": 0.99}, "shares_at_the_fermi_level_percent": {"Ru 4d": 49, "Ni 3d": 25, "Pt 5d": 20, "the rest": 6}, "states_at_the_fermi_level_per_eV_per_atom_of_its_element": {"Ni 3d": 0.96, "Ru 4d": 0.95, "Pt 5d": 0.51}}, "structure": {"cell": {"a": 11.223, "b": 3.761, "c": 6.027, "beta": 107.33}, "sites": [["Ni", "4i", 0.2242, 0, 0.336], ["Ru", "4i", 0.1216, 0, 0.6772], ["Ru", "4i", 0.3269, 0, 0.0087], ["Pt", "2a", 0, 0, 0], ["Pt", "4i", 0.4392, 0, 0.6625]], "relaxed_in": "r²SCAN", "starting_structure": "a calculated one from the Alexandria database"}, "ground_state": {"method": "r²SCAN", "program": "our DFT code", "energy_above_hull_meV_per_atom": 97, "magnetic_order": "none"}, "notes_on_the_results": {"notes": ["Within 1.5 eV of the Fermi level the density of states, per eV and atom and averaged over about 0.1 eV, is highest (1.61) at −1.40 eV. Within 1.5 eV of the Fermi level it is lowest (0.41) at the upper end of that range."]}, "run_times": {"this_property": ["Our DFT code, r²SCAN single point with density of states (9 atoms, 600 k-points, 4,332-point k-mesh for the density of states): 49 s on 16 vCPUs (AMD EPYC)."]}}